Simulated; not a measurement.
{"formula": "MgSiAsP", "space_group": "Cc", "property": "point defect", "of": {"defect": "P vacancy"}, "method": {"name": "HSE06 supercell at one k-point, with the atoms held where r²SCAN left them after a search in PBEsol, and corrected for its size", "program": "VASP 6.6.1, with our DFT code for the band gap and the permittivities, and pydefect 0.10.1 for the correction", "known_error": "Seven anion vacancies' levels were 0.5 eV from measured ones on average."}, "notes": ["Charges from +3 to −3 were calculated, in a supercell of 48 atoms whose images lie 10.5 Å apart. There, at one mean-value k-point, away from Γ, VASP relaxed 20 defect structures with PBEsol, and then, with r²SCAN, the best at each charge that the defect held. A relaxation stops, often at its first step in the second functional, once it is predicted to gain under 4 meV more in the first or 8 meV in the second, and that gain is counted. One that runs out of steps may have up to 50 meV left. The size correction (after Kumagai and Oba) uses a static permittivity of 10.4 to 10.7 by axis.", "The remaining notes are on the crystal's structure and ground state.", "The gap in r²SCAN is typically 20 to 30% too narrow, by our tests."], "caution": "Some of these results are doubtful; see the notes after them.", "values": {"host_band_gap_eV": 1.86, "stable_charges": [3, 1, 0, -1], "further_charges_may_be_stable": true, "transition_levels": [{"charges": "+3/+1", "above_valence_band_eV": 0.24, "below_conduction_band_eV": 1.63}, {"charges": "+1/0", "above_valence_band_eV": 0.93, "below_conduction_band_eV": 0.93}, {"charges": "0/-1", "above_valence_band_eV": 1.21, "below_conduction_band_eV": 0.65}]}, "structure": {"cell": {"a": 8.232, "b": 8.232, "c": 6.594, "beta": 127.78}, "sites": [["Mg", "4a", 0, 0.1317, 0], ["Si", "4a", 0.0118, 0.3802, 0.4996], ["As", "4a", 0.1519, 0.1429, 0.7494], ["P", "4a", 0.1127, 0.3969, 0.2502]], "relaxed_in": "r²SCAN", "starting_structure": "a calculated one from the Open Quantum Materials Database"}, "ground_state": {"method": "r²SCAN", "program": "our DFT code", "energy_above_hull_meV_per_atom": 2, "magnetic_order": "none"}, "notes_on_the_results": {"notes": ["VASP then ran HSE06 on five of the defect's structures and on the perfect cell, with the atoms held. Those are the states that were stable in r²SCAN or might become so, and the hybrid hasn't tested any other charge. The valence-band top is the perfect cell's highest level, moved by r²SCAN's step from its k-point to the true top, and the gap of 1.9 eV is HSE06's by our DFT code.", "As the Fermi level rises through the gap, the defect's charge goes from +3 to +1, then 0, then −1. (+3/+1) lies 0.24 eV above the valence-band top and 1.63 eV below the conduction-band bottom. It takes more than one electron at once, but there the charge +2 lies 0.04 eV higher, so near that a negative U isn't shown. (+1/0) lies 0.93 eV above the valence-band top and 0.93 eV below the conduction-band bottom. (0/−1) lies 1.21 eV above the valence-band top and 0.65 eV below the conduction-band bottom.", "Counting from the valence-band top, the study from r²SCAN's energies, in the same gap, has (+3/+1) at 0.16 eV; (+1/0) at 0.94 eV; (0/−1) at 1.26 eV.", "At a charge of +3, its 2 nearest Si (at first 2.26 Å away) move about 0.6 Å outwards, and its 2 nearest Mg (at first 2.55 Å away) move about 0.35 Å outwards. At a charge of +1, its 2 nearest Si (at first 2.26 Å away) move about 0.05 Å inwards, and its 2 nearest Mg (at first 2.55 Å away) move about 0.1 Å inwards. At a charge of 0, with one unpaired electron and 57% of the atoms' spin on two Si and one As, its 2 nearest Si (at first 2.26 Å away) move about 0.1 Å inwards, and its 2 nearest Mg (at first 2.55 Å away) move about 0.3 Å inwards. At a charge of −1, its 2 nearest Si (at first 2.26 Å away) move about 0.15 Å inwards, and its 2 nearest Mg (at first 2.55 Å away) move about 0.45 Å inwards.", "That near the valence-band top, and at so high a charge, (+3/+1) may not lie in the gap at all, given the error of the correction for the cell's size."]}, "run_times": {"this_property": ["Our DFT code, r²SCAN single point (8 atoms, 60 k-points): 7 s on 4 vCPUs (AMD EPYC).", "Our DFT code, HSE06 single point with band energies (8 atoms, 60 k-points, bands at 4 k-points): 65 s on 16 vCPUs (AMD EPYC).", "Our DFT code, r²SCAN single point with band energies (8 atoms, 5×5×5 k-mesh, bands at 4 k-points): 13 s on 4 vCPUs (AMD EPYC).", "Our DFT code, r²SCAN DFPT Γ-point phonons, permittivity and Born charges with their ground state (8 atoms, 80 k-points, further k-points of its own for the field's response): 46 s on 16 vCPUs (AMD EPYC).", "pydefect, finite-size charge corrections, 27 runs: 1 to 4 s each on 4 vCPUs (AMD EPYC), summing to 72 s.", "Its runs, timed or not, include those on the perfect crystal, and the semilocal search for the defect's structures."]}}